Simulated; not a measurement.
{"formula": "CaMg4Au2", "space_group": "P4_2/mnm", "property": "relaxed structure and formation energy", "method": {"name": "r²SCAN", "program": "our DFT code", "known_error": "On alloys and other crystals with few anions or none in our tests, it missed measured formation enthalpies by 0.05 eV per atom and volumes by 1.5% on average. Its competing phases and elements may have used any of our builds. Put on one zero, their energies agreed within 0.13 meV per atom in nine of ten, but about one magnetic run in fifty ended in another state."}, "notes": ["A learned potential took the relaxation's first steps, and DFT finished it. No distortion of lower symmetry was looked for, except any that an order of spins or orbitals brings, so the crystal may be unstable against one.", "The values with spin–orbit coupling rest on a further run, with no atom moved. All the others leave it out. In our tests on six compounds, our DFT code and VASP differed by 0.01 eV per atom on average in the coupling's effect on the formation energy.", "The hull is built from a list of measured and predicted phases of these elements, in the same method. Most of those were relaxed by a learned potential and then loosely by DFT, which in a few left the potential's cell as it was.", "In our tests the cohesive energies of 22 transition metals missed by 0.4 eV per atom on average, and a compound carries its elements' errors in proportion.", "The states at the Fermi level are averaged over about 0.1 eV.", "The formation energy is relative to fcc Ca, hcp Mg and fcc Au.", "Our list of phases has no other structure of this formula, so none was compared."], "values": {"formation_energy_eV_per_atom": -0.523, "energy_above_hull_meV_per_atom": 19, "cohesive_energy_eV_per_atom": 2.78, "band_gap_eV": 0.0, "states_at_fermi_level_per_eV_per_atom": 0.38, "unenhanced_sommerfeld_coefficient_mJ_per_K2_per_mol_of_atoms": 0.9, "density_g_per_cm3": 5.75, "volume_Å3_per_atom": 21.92, "magnetic_order": "none", "formation_energy_with_spin_orbit_eV_per_atom": -0.537, "band_gap_with_spin_orbit_eV": 0.0, "states_at_fermi_level_with_spin_orbit_per_eV_per_atom": 0.39, "dimensions_of_bonding": 3, "is_polar": false, "nearest_neighbours_Å": {"Mg–Au": 2.75, "Ca–Au": 3.26}, "neighbours": {"Ca": "6 Au (2 at 3.26 and 4 at 3.43 Å) and 12 Mg (8 at 3.65 and 4 at 3.68 Å)", "Mg": "3 Au (1 at 2.75 and 2 at 2.77 Å), 6 Mg (1 at 2.93, 1 at 3.08 and 4 at 3.11 Å) and 3 Ca (2 at 3.65 and 1 at 3.68 Å)", "Au": "6 Mg (2 at 2.75 and 4 at 2.77 Å) and 3 Ca (1 at 3.26 and 2 at 3.43 Å)"}, "lowest_mixture_of_other_formulas": [{"formula": "Mg3Au", "space_group": "P6_3cm", "share_of_atoms": 0.571, "formation_energy_eV_per_atom": -0.434, "structure_is_from": "the Materials Project"}, {"formula": "CaMgAu", "space_group": "Pnma", "share_of_atoms": 0.429, "formation_energy_eV_per_atom": -0.685, "structure_is_from": "OQMD"}], "energy_above_that_mixture_meV_per_atom": 19}, "structure": {"cell": {"a": 8.31, "c": 4.445}, "sites": [["Ca", "2a", 0, 0, 0], ["Mg", "8i", 0.1627, 0.5882, 0], ["Au", "4f", 0.2777, 0.2777, 0]], "relaxed_in": "r²SCAN", "before_relaxation": {"source": "a calculated one from the Alexandria database", "space_group": "P4_2/mnm", "cell": {"a": 8.365, "c": 4.476}, "sites": [["Ca", "2a", 0, 0, 0], ["Mg", "8i", 0.1618, 0.589, 0], ["Au", "4f", 0.2799, 0.2799, 0]]}}, "notes_on_the_results": {"notes": ["The relaxed crystal is itself among the listed phases, one from Alexandria.", "No moments survive from a start with parallel spins."]}, "run_times": {"relaxation_and_ground_state": ["The learned potential PET-MAD, first guess at the structure, which DFT may not use (14 atoms): 12 s on 4 vCPUs (Intel Xeon).", "Our DFT code, r²SCAN single point, 4 runs (14 atoms): from 8 s (45 k-points, spin-polarised) to 17 s (300 k-points) on 4 vCPUs, summing to 51 s.", "Our DFT code, r²SCAN relaxation, 2 runs (14 atoms, 5 steps): 38 s (160 k-points) and 46 s (300 k-points) on 4 vCPUs (Intel Xeon).", "Our DFT code, r²SCAN single point with band energies (14 atoms, 160 k-points, bands at 84 k-points): 24 s on 4 vCPUs (Intel Xeon 6975P-C).", "Our DFT code, r²SCAN single point with density of states (14 atoms, 64 k-points, 512-point k-mesh for the density of states): 68 s on 4 vCPUs (Intel Xeon Platinum 8259CL).", "Our DFT code, r²SCAN+SOC single point with density of states (14 atoms, 64 k-points, 512-point k-mesh for the density of states): 83 s on 4 vCPUs (Intel Xeon Platinum 8124M).", "Together these used 21 vCPU-minutes."]}}